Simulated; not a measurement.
{"film": "amorphous In–Ga–Zn oxide (In:Ga:Zn = 2:1:1)", "defect": "one added H", "method": "Plane-wave PAW DFT in VASP 6.6.1, with the potentials In_d, Ga_d_GW, Zn, O and H, at 450 eV, in a periodic amorphous cell of about 72 metal atoms, made self-consistent at the one k-point (¼, ¼, ¼). Each run begins with a rough one in PBEsol, which in a charged cell gives a BRMIX warning, as it starts from neutral atoms. Every run is a single point at a structure that r²SCAN relaxed in our DFT code, in a cell that a learned potential had quenched. A defect's structure is a minimum from a search about one site. It needn't be the lowest there, nor its charge the stable one. The cell has one defect for about 100 O, and a uniform background cancels any charge. Its O are matched to the perfect film's by the least movement, which also names any vacant site, and a distance from the defect is from the nearest of that site and its H. r²SCAN and LAK are meta-GGAs, and HSE06 is a screened hybrid. A shift is a core electron's binding energy, as XPS sees it, less its element's mean in the perfect cell. An initial-state shift has no hole, and is that of the depth of r²SCAN's 1s level, for the metals too. A shift with the hole comes from the cost in total energy of taking an electron from one atom's O 1s, In 3d, Ga 2p or Zn 2p shell and out of the cell, while the valence electrons relax, without spin, and the atoms and the other core electrons are held. That cost less the 1s level's depth is set against its mean over eight O, or two atoms of that metal, drawn at random from the perfect cell, and the difference is added to the initial-state shift. A defect's cell is aligned with the perfect one on the levels of the half of the atoms that lie furthest from the defect. The atoms described are any hydroxyl's O, the nearest metal to any H on metal and, where electrons are trapped, the nearby metal or pair of metals whose spheres gain most s electrons in r²SCAN. Beside an H, those must also match the metals that hold the electrons in our DFT code. If that leaves no O or no metal, the most changed one is added, which is that within 4 Å whose 1s level the defect moves most, up or down. In, Ga and Zn count as bonded to O within 2.65, 2.35 and 2.5 Å, and to H within 2.45, 2.2 and 2.25, and H to O within 1.3.", "film's_making": "The film is modelled by 8 cubic, periodic and stoichiometric cells of 171 atoms, with no surface and no hydrogen of their own. A learned potential cooled each from a melt, at 10 K/ps from 1,900 to 700 K, at no pressure. r²SCAN relaxed the cells to zero pressure, though a cube keeps a shear stress of about 1 GPa, and aged them: it put a vacancy (neutral, and +2) or a proton at each O, or a hydride beside each metal atom, relaxed, undid that and relaxed again, and kept any form that was over 0.04 eV lower with no O–O or metal–metal bond. A wider search can still find lower ones. A sputtered or ALD film isn't made so, and its structure may differ.", "known_errors": "An initial-state shift can have the wrong sign beside a defect: in our first 450 or so defects, r²SCAN's hole added 0.4 to 1.0 eV at a hydroxyl, and took 0.3 to 1.0 eV from a metal with trapped electrons, 0.2 ± 0.1 from a hydride's metal and 0.1 ± 0.2 from an O beside a vacancy. Beside a charged defect that was alone, with no free carriers, the shifts would be roughly 0.2 eV higher for each positive charge and lower for each negative one, which can be 100% of them, and that isn't added. The few drawn atoms leave the zero of the shifts with a hole unsure by about 0.04 eV, or 8% of a shift of 0.5 eV. In five defects' cells, a cutoff of 600 eV or four k-points moved r²SCAN's shifts by at most 0.01 eV, or 2% of their mean size. Between gases, such shifts were within about 5% of those of PySCF with all electrons, though each metal had only two or three gases. No larger cell was tried, and no second code has repeated a film.", "lab_check": "Against hydroxyls' measured O 1s shifts in eight crystalline hydroxides and oxyhydroxides, r²SCAN's were 14% (0.16 eV) off on average, mostly too small, which passes our bar of 25%. LAK's and HSE06's were 12% off. In amorphous InGaZnO₄, ZnGa₂O₄ and ZnAl₂O₄, seven separations of O 1s from a metal's line, less the same in that metal's own oxide, were 92% (0.23 eV) off in r²SCAN, which misses that bar, though the sources themselves scatter by 0.1 to 0.3 eV. The shifts of metal–metal bonds in GaSe and InSe had the right sign and were 33% too small, but are too few for a test. No shift at a vacancy or a hydride was checked.", "series": "XPS shifts: added H atoms in amorphous In–Ga–Zn oxide (In:Ga:Zn = 2:1:1)", "cell": {"name": "cell 2, site 84", "atoms_with_no_defect": "In36 Ga18 Zn18 O99", "side_Å": 13.01, "film's_density_g/cm³": 6.1}, "charge": "−1", "hydrogen_is": "H on metal", "atoms_within_4_Å_of_the_defect_or_described_below,_by_their_numbers_in_this_cell,_xyz_in_Å": "H 171: 0.00 0.00 0.00; Zn 54: -1.62 -0.06 0.01; Ga 47: 1.57 -0.94 -0.08; O 157: 2.13 0.46 -1.12; O 94: 1.60 -1.27 1.69; O 93: -1.89 -1.82 -0.74; O 97: 0.91 -2.33 -1.13; O 86: -0.65 2.64 0.42; O 169: -1.69 0.06 2.22; In 0: 0.98 0.12 -2.79; In 33: -0.09 -1.50 2.82; O 117: -3.02 1.13 -0.55; Zn 63: -0.24 2.95 -1.50; Zn 55: -0.88 -2.42 -2.30; O 141: -0.35 1.76 -3.01; In 29: -1.27 2.04 2.88; Zn 58: 2.79 2.34 -1.34; Ga 45: -2.03 -3.30 0.31; O 74: -1.54 -2.91 2.10; O 84: -0.57 -0.96 -3.75; O 125: 3.49 -1.73 -0.34; O 160: 2.61 2.92 0.55", "about_this_form": ["This form came from a search for H on metal, which usually isn't the lowest at this charge: in r²SCAN a hydroxyl beside a metal–metal bond is often lower."], "atoms": [{"line": "O 1s of atom 93", "is": "the most changed O within 4 Å", "neighbours_(and_how_many_O_each_metal_has)": "Ga at 1.82 Å (4 O), Zn at 1.94 Å (3 O), Zn at 1.95 Å (5 O)", "from_the_defect_Å": 2.73, "in_the_perfect_film": "Ga at 1.85 Å (4 O), Zn at 1.87 Å (3 O), Zn at 2.00 Å (5 O)", "moved_from_there_Å": 0.3, "initial-state_shift_in_r²SCAN_eV": -0.64, "of_which_the_change_from_the_perfect_film_eV": -0.6, "shift_with_the_hole_eV": {"r²SCAN": -0.55, "LAK": -0.57, "HSE06": -0.58}}, {"line": "Zn 2p of atom 54", "is": "the nearest metal to an H on metal", "neighbours": "O at 1.92, 1.94 and 2.22 Å; H at 1.62 Å; nearest metal Ga at 3.29 Å", "from_the_defect_Å": 1.62, "in_the_perfect_film": "O at 1.87, 1.87 and 2.03 Å; nearest metal Ga at 3.24 Å", "moved_from_there_Å": 0.37, "initial-state_shift_in_r²SCAN_eV": 0.3, "of_which_the_change_from_the_perfect_film_eV": -0.55, "shift_with_the_hole_eV": {"r²SCAN": -0.09, "LAK": -0.16, "HSE06": -0.08}}], "other_atoms_within_4_Å": {"columns": "the atom (and its neighbours), its distance from the defect in Å, its initial-state shift in r²SCAN, and the change in that from the perfect film, in eV", "rows": ["Ga 47 (4 O and 1 H, was 4 O) 1.83 -0.23 -0.04", "O 157 (InGaZn) 2.45 -0.36 -0.28", "O 94 (InGaZn) 2.65 0.12 -0.17", "O 97 (InGaZn2) 2.74 -0.28 -0.08", "O 86 (In3Zn) 2.75 -0.36 -0.14", "O 169 (In3Zn) 2.79 0.91 -0.31", "In 0 (5 O) 2.96 -0.23 0.08", "In 33 (5 O) 3.20 0.64 -0.04", "O 117 (InGaZn) 3.27 -0.06 -0.21", "Zn 63 (4 O) 3.32 0.08 0.08", "Zn 55 (5 O) 3.45 -0.22 -0.21", "O 141 (In3Zn) 3.50 -0.03 0.13", "In 29 (5 O) 3.75 0.56 -0.01", "Zn 58 (4 O) 3.88 -0.54 0.07", "Ga 45 (4 O) 3.89 -0.28 -0.16", "O 74 (In2Ga) 3.91 0.33 -0.05", "O 84 (In2Zn2) 3.91 -0.20 -0.03", "O 125 (In3Ga) 3.92 0.03 -0.38", "O 160 (InGaZn) 3.95 -0.86 -0.02"]}, "initial-state_shifts_in_r²SCAN_of_the_cell's_99_O": {"mean_change_from_the_perfect_film_of_the_12_within_4_Å_eV": -0.18, "greatest_eV": {"here": 0.91, "at_the_same_sites_in_the_perfect_film": 1.22}, "number_over_+0.8_eV": {"here": 1, "at_the_same_sites_in_the_perfect_film": 1}}, "rough_addition_to_the_shifts_beside_the_defect_if_it_were_alone,_with_no_background_or_free_carriers,_as_a_point_charge_in_the_film's_calculated_static_permittivity_eV": -0.19, "mean_seconds_for_one_hole_on_16_vCPUs,_with_the_last_two_starting_from_r²SCAN's_orbitals": {"the start in PBEsol": 296, "r²SCAN": 626, "LAK": 734, "HSE06": 3172}, "run_times": ["r²SCAN ground state, with core levels and field gradients, in VASP, 2 runs (171 to 172 atoms): 487 to 681 s each on 16 vCPUs (AMD EPYC, Intel Xeon).", "single points with a core hole in r²SCAN, then LAK, then HSE06, in VASP, 2 runs (172 atoms): 4,093 to 5,568 s each on 16 vCPUs (AMD EPYC, Intel Xeon).", "LAK ground state, with core levels and field gradients, in VASP (172 atoms): 933 s on 16 vCPUs (AMD EPYC).", "HSE06 ground state, with core levels and field gradients, in VASP (172 atoms): 3,084 s on 16 vCPUs (Intel Xeon)."]}